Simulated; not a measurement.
{"formula": "Sc3TiZn4", "space_group": "P4/mmm", "property": "electric field gradients and quadrupole couplings", "method": {"name": "r²SCAN", "program": "dft", "known_error": "In our tests on 74 crystals, none a known magnet or with a U, 83 quadrupole couplings lay typically 10% from the measured ones, but small ones can be far off, and in four salts with nearly degenerate d orbitals Fe's Mössbauer splittings were mostly 1.6 to 3 times too large."}, "notes": ["The gradients are for atoms at rest. Vzz is the tensor's principal value of largest size. A coupling is the size of eQVzz/h, for the isotope's tabulated quadrupole moment Q (Stone, IAEA, INDC(NDS)-0833, 2021). A site's number counts its element's sites in the structure's order.", "The gradients are those of the magnetic state, whose order, uneven filling of the orbitals or slight distortion can give a site a gradient or an asymmetry that the structure's symmetry forbids. Where it makes a site's atoms differ, the largest is given. An NQR line leaves out the hyperfine field of that order, which would split it.", "The remaining notes are on the crystal's structure and ground state.", "r²SCAN can give a metal moments that are too large, or that the real one lacks, and can choose the wrong order."], "caution": "Some of these results are doubtful; see the notes after them.", "structure": {"cell": {"a": 3.309, "c": 12.93}, "sites": [["Sc", "1a", 0, 0, 0], ["Sc", "2g", 0, 0, 0.2595], ["Ti", "1b", 0, 0, 0.5], ["Zn", "2h", 0.5, 0.5, 0.1292], ["Zn", "2h", 0.5, 0.5, 0.388]], "relaxed_in": "r²SCAN", "starting_structure": "a calculated one from the Alexandria database"}, "values": {"sites": {"Sc1": {"Vzz_1e21_V_per_m2": -0.1, "asymmetry": 0.37, "Vzz_axis": "along c", "isotope": "45Sc", "quadrupole_coupling_size_MHz": 0.534, "highest_NQR_line_MHz": 0.113}, "Sc2": {"Vzz_1e21_V_per_m2": -0.7, "asymmetry": 0.29, "Vzz_axis": "along c (towards a neighbouring Ti)", "isotope": "45Sc", "quadrupole_coupling_size_MHz": 3.72, "highest_NQR_line_MHz": 0.789}, "Ti": {"Vzz_1e21_V_per_m2": -0.92, "asymmetry": 0.98, "isotope": "49Ti", "quadrupole_coupling_size_MHz": 5.52, "highest_NQR_line_MHz": 1.06}, "Zn1": {"Vzz_1e21_V_per_m2": -0.15, "asymmetry": 0.02, "isotope": "67Zn", "quadrupole_coupling_size_MHz": 0.44, "highest_NQR_line_MHz": 0.132}, "Zn2": {"Vzz_1e21_V_per_m2": 0.46, "asymmetry": 0.43, "isotope": "67Zn", "quadrupole_coupling_size_MHz": 1.35, "highest_NQR_line_MHz": 0.391}}}, "ground_state": {"method": "r²SCAN", "program": "dft", "energy_above_hull_meV_per_atom": 16, "magnetic_order": "antiferromagnetic"}, "notes_on_the_results": {"notes": ["At Sc1, a coarser mesh of k-points changes the gradient by 22%.", "At Ti, Zn1 and Zn2, a coarser mesh of k-points may change the gradient by up to a quarter, or by 0.04 × 10²¹ V/m² where it is small.", "Where the asymmetry is near 1, Vzz's sign and axis say little."]}, "run_times": {"this_property": ["r²SCAN single point with electric field gradients, 2 runs (16 atoms, spin-polarised): 28 s (324 k-points) and 46 s (704 k-points) on 16 vCPUs (AMD EPYC)."]}}